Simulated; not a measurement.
{"formula": "FeRh4Pt", "space_group": "P4/mmm", "property": "magnetic ground state among collinear orders", "method": {"name": "r²SCAN", "program": "dft", "known_error": "On metals of V to Ni other than oxides and halides in our tests, it told rightly whether a magnet has a net moment or is an antiferromagnet in 82 of 96, made strong magnets' net moments 14% too large on average, and gave moments to 13 of 22 that have no magnetic order. Its competing phases and elements may have used any of our builds. Put on one zero, their energies agreed within 0.13 meV per atom in nine of ten, but about one magnetic run in fifty ended in another state."}, "notes": ["The moments are spins alone, and a site's is that within a sphere whose radius is about 0.4 of its atom's shortest bond.", "A label such as Rh1 counts that element's sites, in the structure's order.", "The values with spin–orbit coupling rest on a further run, with no atom moved and the spins started along c. All the others leave it out.", "r²SCAN puts the magnetic metals Cr, Fe and Co too low in energy beside many of their compounds, so one that has been made can seem unstable, most of all where that element is among its competing phases.", "Plain r²SCAN's moments in the antiferromagnetic metals that we tested were about right where the measured ones are large, but 1 to 2 μB too high where those are about 2 μB or less. Plain r²SCAN also gives moments, small or large, to many metals that have no magnetic order."], "caution": "Some of these results are doubtful; see the notes after them.", "structure": {"cell": {"a": 2.715, "c": 11.22}, "sites": [["Fe", "1a", 0, 0, 0], ["Rh", "2g", 0, 0, 0.3246], ["Rh", "2h", 0.5, 0.5, 0.1559], ["Pt", "1d", 0.5, 0.5, 0.5]], "relaxed_in": "r²SCAN", "starting_structure": "a calculated one from the Alexandria database"}, "values": {"magnetic_order": "antiferromagnetic", "kind_of_order_is_decided_in_this_method": true, "net_moment_μB_per_formula_unit": 0.0, "site_moments_μB": {"Fe": [3.2, -3.2], "Rh1": [0.38, -0.38]}, "with_spin_orbit": {"sizes_of_spin_moments_μB": {"Fe": 3.19, "Rh": {"from": 0.0, "to": 0.37}}}, "without_it_on_the_same_k_points": {"sizes_of_spin_moments_μB": {"Fe": 3.19, "Rh": {"from": 0.0, "to": 0.4}}}, "list_of_orders": [{"order": "the ground state's order (spins opposed in all of the Fe–Fe pairs at 2.71 Å and all at 11.31 Å)", "energy_meV_per_magnetic_atom": -79}, {"order": "spins opposed in all of the Fe–Fe pairs at 2.71 Å and half at 11.31 Å", "energy_meV_per_magnetic_atom": -72}, {"order": "spins opposed in all of the Fe–Fe pairs at 2.71 Å and none at 11.31 Å", "energy_meV_per_magnetic_atom": -66}, {"order": "spins opposed in half of the Fe–Fe pairs at 2.71 Å and none at 11.31 Å", "energy_meV_per_magnetic_atom": -30}, {"order": "parallel spins on Fe with Rh1 opposed", "energy_meV_per_magnetic_atom": 0}]}, "ground_state": {"method": "r²SCAN", "program": "dft", "energy_above_hull_meV_per_atom": 92}, "notes_on_the_results": {"notes": ["By their coarse meshes of k-points, the list's energies can be several meV off.", "Spins are opposed in all of the Fe–Fe pairs at 2.71 Å and in none at 3.84 Å. The spins form alternating (111) layers, 1.9 Å apart.", "This is the lowest state found from 11 collinear starts. The list's distances and energies, per Fe, are from rougher runs with fewer k-points, on the structure relaxed from parallel spins. With the two compared states relaxed and with the full k-points, this state lies 90 meV per Fe below the state whose large Fe spins are parallel. The list leaves out further states, from −28 up."]}}